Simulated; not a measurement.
{"formula": "Tl2CuMnBr5", "space_group": "Cmc2_1", "property": "Bader charges", "method": {"name": "r²SCAN+U+rVV10 (U = 1.7 eV on Mn), with Bader's analysis of the density", "program": "our DFT code", "known_error": "In our tests on over 100 crystals, our DFT code's and VASP's mean charges of an element differed by 0.01 e in the median, and by about 0.3 e at most, in perchlorates, where our DFT code's match a calculation with all the electrons."}, "notes": ["Sites are numbered by element in the order of the structure's list, and are given only where an element's atoms differ by 0.05 e or more.", "A Bader charge is not an oxidation state: in a salt it's usually smaller, and in an alloy it also counts how the atoms share the space.", "Our own script averages the atoms' charges, and gives any maximum of the density on a bond between two like atoms of a non-metal or metalloid to those atoms.", "The values leave out spin–orbit coupling.", "The remaining notes are on the crystal's structure and ground state.", "r²SCAN binds monovalent Cu in halides too weakly against divalent Cu and the metal, by 0.3 to 0.5 eV for each Cu atom in our tests against measurement. So it makes the real CuCl, CuBr and CuI unstable, and halides with less Cu too stable.", "In our tests on five chlorides and bromides, the gap in r²SCAN with a U was up to 1.5 eV too narrow.", "With spin–orbit coupling a gap in r²SCAN+U+rVV10 is usually too narrow, so it needn't be nearer the real one than the gap without.", "r²SCAN+U+rVV10 can choose the wrong magnetic order, or give one to a crystal that really has none."], "caution": "The crystal's structure or ground state is in some doubt; see the notes after the results.", "structure": {"cell": {"a": 4.069, "b": 18.501, "c": 13.565}, "sites": [["Tl", "4a", 0, 0.122, 0], ["Tl", "4a", 0, 0.1253, 0.3651], ["Cu", "4a", 0, 0.4461, 0.2743], ["Mn", "4a", 0, 0.1968, 0.6735], ["Br", "4a", 0, 0.0497, 0.675], ["Br", "4a", 0, 0.3021, 0.0415], ["Br", "4a", 0, 0.3067, 0.3128], ["Br", "4a", 0, 0.3403, 0.6807], ["Br", "4a", 0, 0.5022, 0.4311]], "relaxed_in": "r²SCAN+U+rVV10 (U = 1.7 eV on Mn)", "starting_structure": "a calculated one from the Alexandria database"}, "values": {"mean_charges_e": {"Tl": 0.68, "Cu": 0.51, "Mn": 1.36, "Br": -0.65}, "charges_of_unlike_sites_e": {"Br1": -0.6, "Br2": -0.69, "Br3": -0.69, "Br4": -0.67, "Br5": -0.59}, "mean_basin_volumes_Å3": {"Tl": 29.9, "Cu": 15.5, "Mn": 12.6, "Br": 33.5}}, "ground_state": {"method": "r²SCAN+U+rVV10", "program": "our DFT code", "energy_above_hull_meV_per_atom": 24, "magnetic_order": "antiferromagnetic"}, "notes_on_the_results": {"notes": ["The remaining notes are on the crystal's structure and ground state.", "The crystal's relaxation moved far from the starting structure."]}, "run_times": {"this_property": ["Our DFT code, r²SCAN+U+rVV10 single point with Bader charges (18 atoms, 80 k-points, spin-polarised): 2.2 min on 16 vCPUs (Intel Xeon)."]}}